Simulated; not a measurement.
{"formula": "Sc3VFe8", "space_group": "R3m", "property": "plasma frequency and Fermi velocity", "method": {"name": "r²SCAN", "program": "The DFT code and BoltzTraP2 26.3.1", "known_error": "In our tests on 28 metals, its plasma frequencies missed the measured ones by 13% in the median and were mostly too high, most of all in the magnets Fe and FeSn, at 1.7 and 2.6 times the measured."}, "notes": ["BoltzTraP2 interpolated the bands from 132 irreducible k-points. The sums over the Fermi surface are at 300 K, without spin–orbit coupling. The plasma frequency is Drude's, unscreened. All electrons are taken to have one mean free path λ, which isn't calculated. Correlations that make electrons heavier are left out.", "These are the figures of the magnetic order that is given, and can change much with that order.", "The remaining notes are on the crystal's structure and ground state.", "r²SCAN puts the magnetic metals Cr, Fe and Co too low in energy beside many of their compounds, so one that has been made can seem unstable, most of all where that element is among its competing phases.", "r²SCAN can give a metal moments that are too large, or that the real one lacks, and can choose the wrong order."], "structure": {"cell": {"a": 4.942, "c": 24.196}, "sites": [["Sc", "3a", 0, 0, 0], ["Sc", "3a", 0, 0, 0.1256], ["Sc", "3a", 0, 0, 0.5019], ["V", "3a", 0, 0, 0.6264], ["Fe", "3a", 0, 0, 0.3134], ["Fe", "3a", 0, 0, 0.8136], ["Fe", "9b", 0.1664, 0.8336, 0.8977], ["Fe", "9b", 0.1667, 0.8333, 0.3956]], "relaxed_in": "r²SCAN", "starting_structure": "a calculated one from the Alexandria database"}, "values": {"plasma_frequency_eV": 3.31, "rms_fermi_velocity_1e5_m_per_s": 3.43, "resistivity_times_mean_free_path_1e-16_ohm_m2": 18.8, "lowest_plasma_frequency_eV": 3.29, "highest_plasma_frequency_eV": 3.32, "resistivity_times_mean_free_path_along_best_axis_1e-16_ohm_m2": 18.5, "resistivity_times_mean_free_path_along_worst_axis_1e-16_ohm_m2": 19.4, "spin_polarisation_of_current_percent": 45}, "ground_state": {"method": "r²SCAN", "program": "dft", "energy_above_hull_meV_per_atom": 4, "magnetic_order": "ferrimagnetic"}, "notes_on_the_results": {"notes": ["The plasma frequency is 3.32 eV in the ab plane and 3.29 along c, with a root mean square of 3.31.", "The resistivity times λ is 18.5 × 10⁻¹⁶ Ω m² in the ab plane and 19.4 along c, with a harmonic mean of 18.8.", "The mean plasma frequency is 2.82 eV for the majority spin and 1.73 eV for the minority spin, which add in squares. In these sums the two spins have 0.15 and 0.36 states per eV and atom, with root-mean-square velocities of 5.46 and 2.13 × 10⁵ m/s. With one relaxation time, the current's spin polarisation is 45%, in favour of the majority spin."]}, "run_times": {"this_property": ["r²SCAN single point with band energies, 3 runs (12 atoms, 500 k-points, spin-polarised): from 30 s (bands at 58 k-points) to 62 s (bands at 320 k-points) on 16 vCPUs (AMD EPYC), summing to 2.2 min.", "BoltzTraP2, band interpolation and Boltzmann transport, 2 runs (12 atoms, 13 bands): 8 s (58 irreducible k-points) and 8 s (132 irreducible k-points) on 4 vCPUs (AMD EPYC).", "Together these used 36 vCPU-minutes."]}}